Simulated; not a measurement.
{"formula": "C16H30N4O2S2", "space_group": "P-1", "property": "orbital make-up of the electronic states", "method": {"name": "r²SCAN+rVV10, with Löwdin's projections of the states", "program": "our DFT code", "known_error": "In our tests on 61 crystals, our DFT code and VASP agreed within 0.05 eV on a centre and 1 point on a share nine times in ten, but another choice of orbitals often changes a share by 10 to 60% of itself, and typically moves a centre by 0.1 eV, or by 0.3 for an early metal's d and 0.7 for a metal's p."}, "notes": ["Our DFT code projects the states on free atoms' orbitals, made orthogonal by Löwdin's method, and our own script averages over energy, so counts and shares are approximate.", "A shell's centre is the mean energy of the middle 80% of its filled states, over all its element's atoms, and its marks are the means around their 10% and 90% points. Its count includes its share of the bonds, so a formally empty shell has one too.", "Energies are from the valence-band top, and states are counted down to −12 eV. A shell may have gaps between its marks, so its centre is a mean and needn't be a level. Weight in a distant band can pull a mark far out, and the centre too.", "The shares of the highest filled and the lowest empty state are means over any states that are degenerate with them. Those within 0.3 eV can differ, since a flatter band nearby can outweigh that state.", "The rest of the states lies in shells that aren't named, such as most elements' outer s, or in no orbital, as between the atoms.", "The remaining notes are on the crystal's structure and ground state.", "In a crystal of molecules, the gap in r²SCAN+rVV10 was typically 35 to 45% narrower than by G₀W₀ in our tests."], "caution": "Some of these results are doubtful; see the notes after them.", "values": {"filled_shells": {"C 2p": {"electrons_per_atom": 2.8, "centre_eV": -5.34, "lower_mark_eV": -8.8, "upper_mark_eV": -3.2}, "H 1s": {"electrons_per_atom": 0.7, "centre_eV": -5.54, "lower_mark_eV": -10.4, "upper_mark_eV": -3.2}, "O 2p": {"electrons_per_atom": 4.7, "centre_eV": -3.95, "lower_mark_eV": -7.7, "upper_mark_eV": -1.6}, "N 2p": {"electrons_per_atom": 3.4, "centre_eV": -5.91, "lower_mark_eV": -10.6, "upper_mark_eV": -1.2}, "S 3p": {"electrons_per_atom": 4.4, "centre_eV": -1.19, "lower_mark_eV": -4.9, "upper_mark_eV": 0.0}}, "shares_within_0.3_eV_of_the_valence_band_top_percent": {"S 3p": 79, "N 2p": 9, "C 2p": 5, "O 2p": 3, "H 1s": 2, "the rest": 2}, "shares_within_0.3_eV_of_the_conduction_band_bottom_percent": {"C 2p": 51, "S 3p": 15, "N 2p": 13, "O 2p": 8, "H 1s": 6, "the rest": 7}, "shares_of_the_highest_filled_state_percent": {"S 3p": 87, "N 2p": 5, "C 2p": 5, "O 2p": 2, "the rest": 2}, "shares_of_the_lowest_empty_state_percent": {"C 2p": 52, "S 3p": 17, "N 2p": 12, "H 1s": 6, "O 2p": 6, "the rest": 8}}, "structure": {"cell": {"a": 4.8, "b": 6.289, "c": 15.396, "alpha": 86.06, "beta": 86.8, "gamma": 81.42}, "sites": [["C", "2i", 0.0224, 0.3898, 0.4809], ["C", "2i", 0.0704, 0.1582, 0.6213], ["C", "2i", 0.1671, 0.066, 0.777], ["C", "2i", 0.2145, 0.6548, 0.935], ["C", "2i", 0.2117, 0.2206, 0.5349], ["C", "2i", 0.3366, 0.8605, 0.909], ["C", "2i", 0.3987, 0.6161, 0.7123], ["C", "2i", 0.4521, 0.2406, 0.2361], ["H", "2i", 0.0021, 0.6654, 0.9116], ["H", "2i", 0.1157, 0.4021, 0.4146], ["H", "2i", 0.1817, 0.6649, 0.524], ["H", "2i", 0.2018, 0.632, 1.0058], ["H", "2i", 0.2103, 0.9977, 0.9386], ["H", "2i", 0.2575, 0.073, 0.4994], ["H", "2i", 0.2558, 0.5312, 0.7548], ["H", "2i", 0.2767, 0.7097, 0.6615], ["H", "2i", 0.3421, 0.5129, 0.9087], ["H", "2i", 0.3185, 0.3395, 0.1894], ["H", "2i", 0.3136, 0.1506, 0.2781], ["H", "2i", 0.4136, 0.2732, 0.5452], ["H", "2i", 0.4543, 0.1223, 0.6751], ["H", "2i", 0.4458, 0.505, 0.3177], ["H", "2i", 0.4471, 0.1512, 0.0702], ["O", "2i", 0.181, 0.8618, 0.3736], ["N", "2i", 0.2446, 0.1166, 0.6891], ["N", "2i", 0.3475, 0.9087, 0.8148], ["S", "2i", 0.1147, 0.7965, 0.1734]], "relaxed_in": "r²SCAN+rVV10", "starting_structure": "a measured one from the Crystallography Open Database"}, "ground_state": {"method": "r²SCAN+rVV10", "program": "our DFT code", "energy_above_hull_meV_per_atom": 122, "magnetic_order": "none"}, "notes_on_the_results": {"notes": ["What a shell has below the lowest energy that is counted, as in the 2s bands of N, O and F, is left out, so its count can be short. That limit may run through a band here, so the marks and centres of H 1s and N 2p may depend on it."]}, "run_times": {"this_property": ["Our DFT code, r²SCAN+rVV10 single point with density of states (54 atoms, 72 k-points, 432-point k-mesh for the density of states): 73 s on 16 vCPUs (AMD EPYC)."]}}